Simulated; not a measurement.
{"formula": "TlAgPuBr6", "space_group": "P-31c", "property": "relaxed structure and formation energy", "method": {"name": "r²SCAN+U (U = 1 eV on Pu)", "program": "dft", "known_error": "On 18 oxides and halides of Np and Pu in our tests, each left out of the fit of its elements' energies, it missed measured formation enthalpies by 0.04 eV per atom on average, but, partly against estimated enthalpies, it put some halides 0.05 to 0.27 too low."}, "notes": ["A learned potential took the relaxation's first steps, and DFT finished it. No distortion of lower symmetry was looked for, except any that an order of spins or orbitals brings, so the crystal may be unstable against one.", "The values with spin–orbit coupling rest on a further run, with no atom moved and the spins started along c. All the others leave it out.", "The hull is built from a list of measured and predicted phases of these elements, in the same method. Most of those were relaxed by a learned potential and then loosely by DFT, which in a few left the potential's cell as it was.", "The energies of the metals with a U, and of O₂, F₂ and Cl₂, each have a shift that is fitted to measured formation enthalpies.", "The density takes Pu's mass number as 244.", "The formation energy is relative to hcp Tl, fcc Ag, Pu's fitted energy and solid Br₂.", "Our list of phases has no other structure of this formula, so none was compared.", "The moments on plutonium are the spins alone, without the orbital moment, which opposes the spin and is usually as large or larger. The real moments on plutonium, and their order, may be quite different, or they may vanish. With five 5f electrons plutonium's real moment is about 1 μB at most, and with six it is zero, so a larger spin here doesn't mean a larger real moment.", "Plutonium has no stable isotope, so this crystal is radioactive.", "Its two gaps alone don't show whether spin–orbit coupling has inverted the bands.", "The formation energy isn't corrected for spin–orbit coupling.", "In our tests on NpO₂ and PuO₂, the gap in r²SCAN+U was 0.9 to 1.4 eV too narrow (against the measured gaps in McCleskey et al., J. Appl. Phys. 113, 013515, 2013).", "r²SCAN+U can choose the wrong magnetic order, or give one to a crystal that really has none."], "caution": "Some of these results are doubtful; see the notes after them.", "structure": {"cell": {"a": 7.136, "c": 14.889}, "sites": [["Tl", "2b", 0, 0, 0], ["Ag", "2c", "1/3", "2/3", 0.25], ["Pu", "2d", "2/3", "1/3", 0.25], ["Br", "12i", 0.0114, 0.3664, 0.638]], "relaxed_in": "r²SCAN+U (U = 1 eV on Pu)", "before_relaxation": {"source": "a calculated one from the Alexandria database", "space_group": "P-31c", "cell": {"a": 7.274, "c": 14.591}, "sites": [["Tl", "2b", 0, 0, 0], ["Ag", "2c", "1/3", "2/3", 0.25], ["Pu", "2d", "2/3", "1/3", 0.25], ["Br", "12i", 0.0119, 0.3668, 0.6387]]}}, "values": {"formation_energy_eV_per_atom": -1.207, "energy_above_hull_meV_per_atom": 30, "band_gap_eV": 0.39, "gap_is_direct": false, "least_direct_gap_eV": 0.4, "density_g_per_cm3": 5.24, "volume_Å3_per_atom": 36.47, "magnetic_order": "ferromagnetic", "kind_of_order_is_decided_in_this_method": false, "net_moment_μB_per_formula_unit": 4.0, "band_gap_with_spin_orbit_eV": 0.58, "dimensions_of_bonding": 3, "is_polar": false, "nearest_neighbours_Å": {"Pu–Br": 2.78, "Ag–Br": 2.88, "Tl–Br": 3.29}, "neighbours": {"Tl": "6 Br at 3.29 Å [TlBr₆ octahedron, angles 85 to 95°]", "Ag": "6 Br at 2.88 Å [AgBr₆ octahedron, angles 85 to 96°]", "Pu": "6 Br at 2.78 Å [PuBr₆ octahedron, angles 88 to 96°]", "Br": "1 Pu at 2.78 Å, 1 Ag at 2.88 Å and 1 Tl at 3.29 Å"}, "lowest_mixture_of_other_formulas": [{"formula": "PuBr3", "space_group": "C2/m", "share_of_atoms": 0.311, "formation_energy_eV_per_atom": -1.983, "structure_is_from": "the Materials Project"}, {"formula": "Tl2PuBr5", "space_group": "Pnma", "share_of_atoms": 0.267, "formation_energy_eV_per_atom": -1.531, "structure_is_from": "Alexandria"}, {"formula": "Ag5Br6", "space_group": "C2/m", "share_of_atoms": 0.244, "formation_energy_eV_per_atom": -0.438, "structure_is_from": "Alexandria"}, {"formula": "TlBr3", "space_group": "C2/m", "share_of_atoms": 0.178, "formation_energy_eV_per_atom": -0.594, "structure_is_by_analogy": true}], "energy_above_that_mixture_meV_per_atom": 30}, "notes_on_the_results": {"notes": ["Through its 6 Br, Tl shares corners with 6 Ag and 6 Pu. Through its 6 Br, Ag shares edges with 3 Pu, and corners with 6 Tl. Through its 6 Br, Pu shares edges with 3 Ag, and corners with 6 Tl.", "The magnetic order is undecided, since the lowest states are too close to rank with confidence. The spins lie 7.1 Å or more apart and hardly couple, so they would be paramagnetic at all but the lowest temperatures.", "Occupations of the f shells' natural orbitals, out of 1 for each spin, with U = 1 eV on Pu: Pu, majority 0.99 × 4, 0.24 × 2, 0.10 and minority 0.11 × 2, 0.09, 0.03 × 3, 0.00. These 5f orbitals are found without spin–orbit coupling, which would mix them, so the real states are combinations of them.", "The electrons with a U may settle in several states, and this is the lowest that a search found in this cell.", "The band gap is indirect, from a point near k = (0.34, 0.32, 0.43) to M. Both edges of the gap belong to the majority spin. The least direct gap within one spin lies at a point near k = (0.34, 0.32, 0.43). Here k is in the reciprocal axes of the conventional cell."]}, "run_times": {"relaxation_and_ground_state": ["The learned potential PET-OMat, first guess at the structure, which DFT may not use (18 atoms): 10 s on 4 vCPUs (AMD EPYC).", "r²SCAN+U single point, 6 runs (18 atoms, spin-polarised): from 21 s (12 k-points, light settings) to 3.5 min (32 k-points) on 4 vCPUs, summing to 7.1 min.", "r²SCAN+U single point, 5 runs (spin-polarised): from 34 s to 77 s (both of those: 36 atoms, 16 k-points, light settings) on 16 vCPUs (Intel Xeon), summing to 5.6 min.", "r²SCAN+U search for the lowest filling of the orbitals, 2 runs (18 atoms, 4 k-points, spin-polarised, light settings): 14 to 28 s each on 4 vCPUs (AMD EPYC).", "r²SCAN+U relaxation, 4 runs (spin-polarised): from 87 s (18 atoms, 75 k-points, 2 steps) to 9.7 min (36 atoms, 54 k-points, 2 steps) on 16 vCPUs (Intel Xeon), summing to 16 min.", "r²SCAN+U single point with band energies, 4 runs (18 atoms, spin-polarised): from 57 s (108 k-points, bands at 42 k-points) to 1.8 min (108 k-points, bands at 30 k-points) on 16 vCPUs (Intel Xeon), summing to 5.0 min.", "r²SCAN+U+SOC single point with band energies, 2 runs (18 atoms, 32 k-points): 5.4 min (bands at 17 k-points) and 32 min (with a search for the band edges over many further k-points) on 16 vCPUs (Intel Xeon).", "Together these used 18 vCPU-hours."]}}